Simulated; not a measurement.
{"formula": "Ca2YBiO6", "space_group": "R3", "property": "dielectric response", "method": {"name": "r²SCAN perturbation theory, at 0 K", "program": "dft", "known_error": "In our tests of r²SCAN on salts of Pb or Bi, without spin–orbit coupling, the static permittivity was typically 17% from the measured one and up to 68% (12 crystals), and no electronic permittivity under 10 was compared with a measurement."}, "notes": ["r²SCAN can greatly overstate the polar distortion of a salt of Pb or Bi, and the frequencies and the static permittivity may then be well off.", "The indices and the reflectance, at normal incidence, hold well below the gap and above the vibrations, and the polarisability is by Clausius and Mossotti's relation. A single permittivity is a mean over directions, and the single index and the reflectance follow from the mean electronic permittivity. The principal indices are listed lowest first, and the birefringence is their spread.", "Tensors have x along a and y in the plane of a and b, and a Born tensor is that of the atom at its site's listed position, with a row for each direction of the field. An element's sites are numbered in the structure's order.", "The listed frequencies are harmonic, at Γ and transverse, with each degenerate set given once. Stability away from Γ wasn't calculated.", "The static permittivity is for a cell that keeps its shape, so it leaves out any part from a piezoelectric strain.", "The remaining notes are on the crystal's structure and ground state.", "The gap in r²SCAN is typically 20 to 30% too narrow, by our tests."], "structure": {"cell": {"a": 5.77, "c": 14.835}, "sites": [["Ca", "3a", 0, 0, 0], ["Ca", "3a", 0, 0, 0.4981], ["Y", "3a", 0, 0, 0.2212], ["Bi", "3a", 0, 0, 0.7152], ["O", "9b", 0.0594, 0.3415, 0.7849], ["O", "9b", 0.0678, 0.7001, 0.2893]], "relaxed_in": "r²SCAN", "starting_structure": "a calculated one from the Alexandria database"}, "values": {"static_permittivity": 13.6, "electronic_permittivity": 4.14, "ionic_permittivity": 9.43, "refractive_index": 2.04, "principal_refractive_indices": [2.015, 2.045, 2.045], "birefringence": 0.029, "reflectance_below_the_gap": 0.116, "electronic_polarisability_Å3_per_formula_unit": 17.4, "static_permittivity_tensor": [[12.9, 0, 0], [0, 12.9, 0], [0, 0, 15.0]], "electronic_permittivity_tensor": [[4.18, 0, 0], [0, 4.18, 0], [0, 0, 4.06]], "born_charges_e": [{"site": "Ca1", "mean": 2.35, "tensor": [[2.54, -0.04, 0], [0.04, 2.54, 0], [0, 0, 1.98]]}, {"site": "Ca2", "mean": 2.39, "tensor": [[2.37, 0.2, 0], [-0.2, 2.37, 0], [0, 0, 2.43]]}, {"site": "Y", "mean": 4.21, "tensor": [[4.23, -0.69, 0], [0.69, 4.23, 0], [0, 0, 4.17]]}, {"site": "Bi", "mean": 4.67, "tensor": [[4.66, 0.41, 0], [-0.41, 4.66, 0], [0, 0, 4.69]]}, {"site": "O1", "mean": -2.25, "tensor": [[-1.94, 0.03, 0.21], [0, -2.62, -0.68], [0.23, -0.68, -2.2]]}, {"site": "O2", "mean": -2.28, "tensor": [[-2.59, 0.33, -0.53], [0.28, -2.04, 0.43], [-0.57, 0.55, -2.22]]}], "infrared_active_frequencies_cm-1": [164, 189, 203, 208, 229, 229, 231, 271, 278, 321, 327, 337, 406, 423, 487, 514, 531, 642], "permittivity_that_each_adds": [0.25, 0.54, 0.35, 0.14, 1.8, 0.11, 1.13, 0.49, 0.36, 0.0, 0.26, 2.58, 0.32, 0.1, 0.17, 0.38, 0.44, 0.0], "other_optical_frequencies_cm-1": [], "highest_polar_longitudinal_frequency_cm-1": 649}, "ground_state": {"method": "r²SCAN", "program": "dft", "energy_above_hull_meV_per_atom": 0, "magnetic_order": "none"}, "notes_on_the_results": {"notes": ["Of the 9.43 that the ions add to the mean permittivity, 2.58 comes from the vibration at 337 cm⁻¹ (kinetic energy 80% O and 14% Ca), 1.80 from that at 229 cm⁻¹ (46% O, 32% Y and 21% Ca) and 1.13 from that at 231 cm⁻¹ (68% O, 17% Ca and 11% Y). The lowest vibration that adds 0.1 or more is at 164 cm⁻¹ (51% Ca, 25% Y and 21% Bi), and adds 0.25. The polar vibrations' mean frequency, weighted by what each adds and taken over inverse squares, is 263 cm⁻¹.", "The lowest optical vibration's kinetic energy is 51% Ca, 25% Y and 21% Bi, and the highest one's 100% O."]}, "run_times": {"this_property": ["r²SCAN DFPT Γ-point phonons, permittivity and Born charges with their ground state (10 atoms, 5×5×5 k-mesh, further k-points of its own for the field's response): 24 s on 16 vCPUs (AMD EPYC)."]}}